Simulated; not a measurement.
{"formula": "Pd4PtCu7", "space_group": "P-3m1", "property": "Bader charges", "method": {"name": "r²SCAN, with Bader's analysis of the density", "program": "our DFT code", "known_error": "In our tests on over 100 crystals, our DFT code's and VASP's mean charges of an element differed by 0.01 e in the median, and by about 0.3 e at most, in perchlorates, where our DFT code's match a calculation with all the electrons."}, "notes": ["Sites are numbered by element in the order of the structure's list, and are given only where an element's atoms differ by 0.05 e or more.", "A Bader charge is not an oxidation state: in a salt it's usually smaller, and in an alloy it also counts how the atoms share the space.", "Our own script averages the atoms' charges, and gives any maximum of the density on a bond between two like atoms of a non-metal or metalloid to those atoms.", "Electrons between the atoms, as in an electride, count as an atom's unless the density has a maximum there.", "The values leave out spin–orbit coupling."], "values": {"mean_charges_e": {"Pd": -0.22, "Pt": -0.32, "Cu": 0.17}, "charges_of_unlike_sites_e": {"Cu1": 0.21, "Cu2": 0.11, "Cu3": 0.11, "Cu4": 0.27}, "mean_basin_volumes_Å3": {"Pd": 15.0, "Pt": 16.1, "Cu": 11.6}}, "structure": {"cell": {"a": 2.689, "c": 25.167}, "sites": [["Pd", "2d", "1/3", "2/3", 0.1696], ["Pd", "2d", "1/3", "2/3", 0.4157], ["Pt", "1a", 0, 0, 0], ["Cu", "1b", 0, 0, 0.5], ["Cu", "2c", 0, 0, 0.254], ["Cu", "2d", "1/3", "2/3", 0.6687], ["Cu", "2d", "1/3", "2/3", 0.9146]], "relaxed_in": "r²SCAN", "starting_structure": "a calculated one from the Alexandria database"}, "ground_state": {"method": "r²SCAN", "program": "our DFT code", "energy_above_hull_meV_per_atom": 56, "magnetic_order": "none"}, "run_times": {"this_property": ["Our DFT code, r²SCAN single point with Bader charges (12 atoms, 648 k-points): 98 s on 4 vCPUs (Intel Xeon)."]}}